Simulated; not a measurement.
{"formula": "RbNa3Li12Si4O16", "space_group": "I4/m", "property": "large polarons", "method": {"name": "r²SCAN, by Fröhlich's model and Feynman's solution of it, from the band masses, the Born charges and the vibrations at Γ", "program": "dft", "known_error": "In our tests on six simple semiconductors and halides, the electrons' coupling lay within 20% of the value that follows from measurements in five (listed by Devreese, arXiv:cond-mat/0004497) and was half of it in CuCl (whose measured phonon we took from memory), and holes, edges of d or f bands and compounds of Pb, Bi or Po weren't tested."}, "notes": ["Masses are in electron masses, at the polar phonons' energy from each band edge, and α is the Fröhlich coupling. The model leaves out short-range forces, which can trap a carrier whatever its α.", "Here k is in the reciprocal vectors of the cell that is given.", "The remaining notes are on the crystal's structure and ground state.", "The gap in r²SCAN is typically 20 to 30% too narrow, by our tests."], "caution": "Some of these results are doubtful; see the notes after them.", "structure": {"cell": {"a": 10.843, "c": 6.285}, "sites": [["Rb", "2a", 0, 0, 0], ["Na", "2b", 0, 0, 0.5], ["Na", "4d", 0, 0.5, 0.25], ["Li", "8h", 0.0733, 0.2851, 0], ["Li", "16i", 0.1071, 0.7658, 0.256], ["Si", "8h", 0.2197, 0.5748, 0], ["O", "8h", 0.1067, 0.6739, 0], ["O", "8h", 0.161, 0.4347, 0], ["O", "16i", 0.084, 0.1964, 0.2837]], "relaxed_in": "r²SCAN", "starting_structure": "a calculated one from the Materials Project"}, "values": {"electron_frohlich_coupling": 3.1, "electron_polaron_binding_meV": 199, "electron_polaron_mass_m_e": 1.1, "hole_frohlich_coupling": 7.38, "hole_polaron_binding_meV": null, "hole_polaron_mass_m_e": null, "mean_longitudinal_polar_phonon_meV": 61}, "ground_state": {"method": "r²SCAN", "program": "dft", "energy_above_hull_meV_per_atom": 0, "magnetic_order": "none"}, "notes_on_the_results": {"notes": ["ε∞ is 2.55 and ε₀ is 7.92, and 1/ε∞ − 1/ε₀, as a mean over directions, is 0.265. The longitudinal polar modes that screen most lie between 21 and 126 meV. One mean stands for them only roughly.", "Electrons, at Γ: the conductivity mass is 0.55, and α uses ⟨√m⟩² = 0.55. Summed over the polar modes, α is 3.10, and with a mean phonon of 61 meV the length √(ħ/2mω) is 10.6 Å. The polaron is bound by 199 meV, and its mass is 1.1.", "Holes, at a point near k = (0, 0, 0.35): the conductivity mass is 3.1, and α uses ⟨√m⟩² = 3.1. Summed over the polar modes, α is 7.38, and with a mean phonon of 61 meV the length √(ħ/2mω) is 4.5 Å. The polaron is bound by 534 meV, and its mass is 61. The polaron's binding and mass count as no value, since so strongly coupled a carrier may well trap itself and hop, which a large polaron's model doesn't describe."]}, "run_times": {"this_property": ["r²SCAN DFPT Γ-point phonons, permittivity and Born charges with their ground state (36 atoms, 32 k-points, further k-points of its own for the field's response): 50 s on 16 vCPUs (AMD EPYC).", "r²SCAN single point with band energies, 2 runs (36 atoms, 32 k-points): 12 s (bands at 49 k-points) and 19 s (bands at 98 k-points) on 16 vCPUs (AMD EPYC).", "Together these used 22 vCPU-minutes."]}}